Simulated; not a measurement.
{"formula": "KSe3", "space_group": "C2", "property": "orbital make-up of the electronic states", "method": {"name": "r²SCAN+rVV10, with Löwdin's projections of the states", "program": "our DFT code", "known_error": "In our tests on 61 crystals, our DFT code and VASP agreed within 0.05 eV on a centre and 1 point on a share nine times in ten, but another choice of orbitals often changes a share by 10 to 60% of itself, and typically moves a centre by 0.1 eV, or by 0.3 for an early metal's d and 0.7 for a metal's p."}, "notes": ["Our DFT code projects the states on free atoms' orbitals, made orthogonal by Löwdin's method, and our own script averages over energy, so counts and shares are approximate.", "A shell's centre is the mean energy of the middle 80% of its filled states, over all its element's atoms, and its marks are the means around their 10% and 90% points. Its count includes its share of the bonds, so a formally empty shell has one too.", "Energies are from the valence-band top, and states are counted down to −17 eV. A shell may have gaps between its marks, so its centre is a mean and needn't be a level. Weight in a distant band can pull a mark far out, and the centre too.", "The shares of the highest filled and the lowest empty state are means over any states that are degenerate with them. Those within 0.3 eV can differ, since a flatter band nearby can outweigh that state.", "The rest of the states lies in shells that aren't named, such as most elements' outer s, or in no orbital, as between the atoms. Most metals' empty p shells aren't projected on, so their neighbours' counts and shares take in part of that weight.", "These states are calculated without spin–orbit coupling, which would split Se 4p."], "caution": "The crystal's structure or ground state is in some doubt; see the notes after the results.", "structure": {"cell": {"a": 11.207, "b": 5.376, "c": 8.107, "beta": 95.52}, "sites": [["K", "4c", 0.0728, 0, 0.2547], ["Se", "4c", 0.1349, 0.5089, 0.7045], ["Se", "4c", 0.1113, 0.4958, -0.0078], ["Se", "4c", 0.1966, 0.91, 0.6355]], "relaxed_in": "r²SCAN+rVV10", "starting_structure": "a calculated one from the Materials Project"}, "values": {"filled_shells": {"K 3p": {"electrons_per_atom": 6.0, "centre_eV": -14.02, "lower_mark_eV": -14.2, "upper_mark_eV": -13.8}, "Se 4p": {"electrons_per_atom": 4.3, "centre_eV": -3.08, "lower_mark_eV": -6.8, "upper_mark_eV": -0.8}}, "shares_within_0.3_eV_of_the_valence_band_top_percent": {"Se 4p": 97, "the rest": 3}, "shares_within_0.3_eV_of_the_conduction_band_bottom_percent": {"Se 4p": 88, "the rest": 12}, "shares_of_the_highest_filled_state_percent": {"Se 4p": 97, "the rest": 3}, "shares_of_the_lowest_empty_state_percent": {"Se 4p": 89, "the rest": 11}}, "ground_state": {"method": "r²SCAN+rVV10", "program": "our DFT code", "energy_above_hull_meV_per_atom": 67, "magnetic_order": "none"}, "notes_on_the_results": {"notes": ["The highest energy at which K 3p holds most of the states is −13.59 eV, and the next band begins 0.60 eV above that.", "The remaining notes are on the crystal's structure and ground state.", "The crystal's relaxation moved far from the starting structure.", "Another structure of this formula, one built by analogy with a form of KS₃, in space group P2_1/c, lies 55 meV per atom below the crystal.", "At its size, the gap in r²SCAN+rVV10 is typically 20 to 40% too narrow, by our tests, and can be under half the real one."]}, "run_times": {"this_property": ["Our DFT code, r²SCAN+rVV10 single point with density of states (8 atoms, 144 k-points, 1,008-point k-mesh for the density of states): 46 s on 16 vCPUs (AMD EPYC)."]}}